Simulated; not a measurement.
{"formula": "MgMn2O4", "space_group": "Cc", "property": "orbital make-up of the electronic states", "method": {"name": "r²SCAN+U (U = 1.7 eV on Mn), with Löwdin's projections of the states", "program": "our DFT code", "known_error": "In our tests on eleven compounds of Cr to Ni, VASP's U, which acts on other orbitals than our DFT code's, gave the d states 1 to 9 points more of the valence edge, in one made the lowest empty state another band's, and moved the d states' centre up by up to 0.4 eV and the anion's p down by up to 0.6 in the five where those were compared, while another choice of orbitals often changes a share by 10 to 60% of itself."}, "notes": ["Our DFT code projects the states on free atoms' orbitals, made orthogonal by Löwdin's method, and our own script averages over energy, so counts and shares are approximate.", "A shell's centre is the mean energy of the middle 80% of its filled states, over all its element's atoms, and its marks are the means around their 10% and 90% points. Its count includes its share of the bonds, so a formally empty shell has one too.", "What a shell has below the lowest energy that is counted, as in the 2s bands of N, O and F, is left out, so its count can be short.", "Energies are from the valence-band top, and states are counted down to −12 eV. A shell may have gaps between its marks, so its centre is a mean and needn't be a level. Weight in a distant band can pull a mark far out, and the centre too.", "The U lowers the filled states of the shell that it acts on and raises the empty ones, so these figures depend on its size.", "The shares of the highest filled and the lowest empty state are means over any states that are degenerate with them. Those within 0.3 eV can differ, since a flatter band nearby can outweigh that state.", "The rest of the states lies in shells that aren't named, such as most elements' outer s, or in no orbital, as between the atoms. Most metals' empty p shells aren't projected on, so their neighbours' counts and shares take in part of that weight.", "The remaining notes are on the crystal's structure and ground state.", "In our tests on oxides, the gap in r²SCAN with a U missed measured ones by 0.5 eV on average, and was about as often too wide as too narrow.", "r²SCAN+U can choose the wrong magnetic order, or give one to a crystal that really has none."], "caution": "The crystal's structure or ground state is in some doubt; see the notes after the results.", "values": {"filled_shells": {"Mn 3d": {"electrons_per_atom": 4.9, "centre_eV": -3.99, "lower_mark_eV": -6.4, "upper_mark_eV": -1.2}, "O 2p": {"electrons_per_atom": 5.2, "centre_eV": -4.03, "lower_mark_eV": -6.2, "upper_mark_eV": -1.9}}, "shares_within_0.3_eV_of_the_valence_band_top_percent": {"O 2p": 53, "Mn 3d": 42, "the rest": 4}, "shares_within_0.3_eV_of_the_conduction_band_bottom_percent": {"Mn 3d": 52, "O 2p": 37, "the rest": 10}, "shares_of_the_highest_filled_state_percent": {"O 2p": 58, "Mn 3d": 39, "the rest": 3}, "shares_of_the_lowest_empty_state_percent": {"Mn 3d": 54, "O 2p": 33, "the rest": 13}}, "structure": {"cell": {"a": 10.319, "b": 5.973, "c": 10.408, "beta": 110.48}, "sites": [["Mg", "4a", 0, 0.2437, 0], ["Mg", "4a", 0.0737, 0.2493, 0.6878], ["Mn", "4a", 0.1493, 0.2563, 0.3767], ["Mn", "4a", 0.3249, 0.0013, 0.1879], ["Mn", "4a", 0.3253, 0.2427, 0.9384], ["Mn", "4a", 0.3253, 0.4995, 0.6881], ["O", "4a", 0.2027, 0.2169, 0.0731], ["O", "4a", 0.2153, 0.2472, 0.5858], ["O", "4a", 0.2167, 0.0208, 0.8057], ["O", "4a", 0.2195, 0.4669, 0.8098], ["O", "4a", 0.4306, 0.472, 0.0651], ["O", "4a", 0.4335, 0.018, 0.0691], ["O", "4a", 0.4348, 0.2488, 0.2933], ["O", "4a", 0.4442, 0.2153, 0.8022]], "relaxed_in": "r²SCAN+U (U = 1.7 eV on Mn)", "starting_structure": "a calculated one from the Alexandria database"}, "ground_state": {"method": "r²SCAN+U", "program": "our DFT code", "energy_above_hull_meV_per_atom": 18, "magnetic_order": "antiferromagnetic"}, "notes_on_the_results": {"notes": ["The remaining notes are on the crystal's structure and ground state.", "The crystal lies 18 meV per atom above another structure of this formula, a measured one (COD 1528844) in space group I4_1/amd.", "The electrons with a U may settle in several states, and this is the lowest that a search found in this cell."]}, "run_times": {"this_property": ["Our DFT code, r²SCAN+U single point with density of states (56 atoms, 45 k-points, 360-point k-mesh for the density of states, spin-polarised): 17 min on 16 vCPUs (AMD EPYC)."]}}